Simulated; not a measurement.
{"formula": "SrAg2ZnIn", "space_group": "Imm2", "property": "optical response and colour of a metal", "method": {"name": "r²SCAN", "program": "dft", "known_error": "In our tests on 21 metals, its reflectance near 633 nm missed the measured one by 4 percentage points in the median, but by 19 to 28 in copper, TiN and AuAl₂, and in an earlier test by 38 in VN."}, "notes": ["The spectrum is that of independent particles, without local fields or spin–orbit coupling. The free electrons' damping isn't calculated, but taken as 0.1 eV. The transitions between bands are smeared by 0.1 eV, and their lifetimes, which would smooth peaks and dips, are left out.", "A reflectance is a flat surface's at normal incidence, and the colour is that of its mirror reflection in daylight. They and ε are means over polarisations. The film is free-standing and has that mean ε, and the sunlight is AM1.5G. The sphere is far smaller than the wavelength, and a value for a range is a mean over photon energy.", "r²SCAN puts the filled d bands of Ag too high, so any transitions from them begin too low, in a true metal by some tenths of an eV.", "The lowest plasmon is taken as the first energy at which ε₁ rises through zero with an ε₂ under 2, or under 5 if that zero is sharp. The strongest peak of energy loss can lie far higher. Over 8 eV ε₁ often grazes zero, so the plasmon can be many eV wide, and another zero could have counted. Its energy hasn't been tested against measurement."], "values": {"unscreened_plasma_energy_of_free_electrons_eV": 5.66, "least_unscreened_plasma_energy_over_polarisations_eV": 4.78, "polarisation_of_plasmon_and_onset": "along b", "lowest_plasmon_eV": 9.78, "interband_onset_eV": null, "reflectance_percent": {"450 nm": 69, "550 nm": 77, "633 nm": 76, "650 nm": 76}, "permittivity_at_633_nm": {"ε1": -17, "ε2": 14}, "interband_ε2": {"0.5 eV": 50, "0.75 eV": 42, "1 eV": 28, "1.25 eV": 26, "1.5 eV": 30, "2 eV": 13, "3 eV": 4.3, "5 eV": 4.3}, "plasmonic_quality_−ε1/ε2_at_633_nm": 1.2, "colour_CIELAB": {"L*": 90, "a*": -1, "b*": 5, "C*": 6}, "sunlight_absorbed_by_an_opaque_piece_percent": 26, "daylight_through_a_10_nm_film_percent": 35, "width_of_hyperbolic_range_eV": 0.0, "absorption_of_a_small_sphere_in_water_um2_per_um3": {"400 to 700 nm": 28, "700 to 1350 nm": 3.9}, "mean_interband_ε2_from_800_to_2500_nm": 34}, "structure": {"cell": {"a": 4.546, "b": 4.482, "c": 11.487}, "sites": [["Sr", "2a", 0, 0, 0], ["Ag", "2a", 0, 0, 0.3928], ["Ag", "2b", 0, 0.5, 0.7421], ["Zn", "2a", 0, 0, 0.6165], ["In", "2b", 0, 0.5, 0.2474]], "relaxed_in": "r²SCAN", "starting_structure": "a calculated one from the Alexandria database"}, "ground_state": {"method": "r²SCAN", "program": "dft", "energy_above_hull_meV_per_atom": 50, "magnetic_order": "none"}, "notes_on_the_results": {"notes": ["The free electrons' plasma energy is 5.66 eV (5.8 along a, 6.3 along b and 4.8 along c). The plasmon is given for light polarised along b, where the crystal conducts best. With the transitions between bands, the lowest plasmon lies at 9.78 eV, where that polarisation's ε₁ rises through zero and ε₂, with the free electrons' part, is 1.1.", "Up to 8 eV, the mean ε₂ of the transitions between bands has a local peak of 5.0 at 4.2 eV. For light polarised along b, the ε₂ of the transitions between bands is already over 1 at 0.3 eV, the lowest energy that is looked at, so no onset is given. A clear window, in which it stays under 1 just above the plasmon, is looked for only where the plasmon lies under 5 eV.", "At 633 nm, depending on the polarisation, it reflects 72% along a, 80% along b and 77% along c, a contrast of 8 points.", "Between 0.5 and 5 eV, a small sphere of it in water absorbs with its most prominent peak at 3.49 eV, where its cross-section for each volume is 86 μm² per μm³ and ε is −3.2 + 3.0i for the polarisation that absorbs most. The sphere's plasmon needs ε₁ near −3.5 and a small ε₂.", "From 3.42 eV to 3.75 eV, ε₁ is negative for one polarisation and positive for another. But to count as hyperbolic it has to be larger in size than ε₂ in both, and no such range is 0.05 eV wide. Within that stretch it comes nearest at 3.60 eV, where ε is −3.1 + 4.0i along a, −2.6 + 3.0i along b and 0.94 + 5.4i along c."]}, "run_times": {"this_property": ["r²SCAN single point with independent-particle optics (5 atoms, 480 k-points, 240-point k-mesh for the optics, 77 bands, k·p interpolation between the k-points): 60 s on 4 vCPUs (AMD EPYC)."]}}